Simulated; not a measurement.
{"formula": "Pb2NbO2(SeO3)2Cl", "space_group": "P2_1", "property": "relaxed structure and ground state", "method": {"name": "optB88-vdW", "program": "VASP 6.6.1", "in_general": "The crystal is relaxed with density functional theory in VASP, a plane-wave PAW code, using optB88-vdW, a nonlocal van der Waals functional, with spin. DFT starts from a learned potential's guess (PET-MAD or PET-OMat) where that lies near the starting structure, and from the starting structure too where the guess goes far. A few collinear magnetic orders are tried wherever a moment survives, and the relaxation keeps the starting symmetry unless such an order lowers it. All this is at 0 K, for perfectly ordered crystals, without zero-point energy, spin–orbit coupling or a Hubbard U. VASP gives the energies, forces and stresses, and our own optimiser moves the atoms and the cell, with the stress corrected for the finite cutoff.", "caveats": ["Spin–orbit coupling, which is left out, may narrow this gap. In our tests on 186 insulators with lead, pooled over methods from PBE and r²SCAN to hybrids and G₀W₀, it took 0.3 eV off the gap in the median, and up to 1.4."]}, "structure": {"cell": {"a": 8.526, "b": 5.456, "c": 10.768, "beta": 111.42}, "sites": [["Pb", "2a", 0.1845, 0, 0.2], ["Pb", "2a", 0.3028, 0.4624, 0.5204], ["Nb", "2a", 0.3411, 0.4663, 0.9347], ["Se", "2a", 0.1197, 0.9641, 0.7981], ["Se", "2a", 0.4887, 0.4524, 0.2737], ["Cl", "2a", 0.1332, 0.9421, 0.4579], ["O", "2a", 0.0895, 0.4092, 0.2677], ["O", "2a", 0.1199, 0.2428, 0.8816], ["O", "2a", 0.1765, 0.7555, 0.9351], ["O", "2a", 0.3192, 0.3827, 0.1281], ["O", "2a", 0.3269, 0.5383, 0.7683], ["O", "2a", 0.4224, 0.7127, 0.3319], ["O", "2a", 0.4411, 0.2323, 0.3736], ["O", "2a", 0.4657, 0.1555, 0.9571]], "relaxed_in": "optB88-vdW", "starting_structure": "a measured one from the Crystallography Open Database", "before_relaxation": {"space_group": "P2_1", "cell": {"a": 8.511, "b": 5.415, "c": 10.73, "beta": 111.75}, "sites": [["Pb", "2a", 0.1832, 0, 0.1984], ["Pb", "2a", 0.3039, 0.458, 0.5168], ["Nb", "2a", 0.341, 0.4547, 0.9334], ["Se", "2a", 0.1165, 0.9561, 0.7982], ["Se", "2a", 0.4852, 0.449, 0.2735], ["Cl", "2a", 0.1339, 0.9346, 0.4528], ["O", "2a", 0.0914, 0.4043, 0.267], ["O", "2a", 0.1236, 0.2253, 0.8846], ["O", "2a", 0.174, 0.7423, 0.9293], ["O", "2a", 0.3194, 0.3875, 0.1291], ["O", "2a", 0.3281, 0.5164, 0.7678], ["O", "2a", 0.4209, 0.701, 0.3358], ["O", "2a", 0.44, 0.2256, 0.3682], ["O", "2a", 0.4679, 0.1475, 0.9633]]}}, "values": {"volume_Å3_per_atom": 16.65, "density_g_per_cm3": 5.9, "formation_energy_eV_per_atom": -1.611, "band_gap_eV": 2.41, "least_direct_gap_eV": 2.48, "magnetic_order": "none"}, "measured": ["Measured at an unlisted temperature: a = 8.511 Å, b = 5.415 Å, c = 10.730 Å and β = 111.75° (Cao et al., Chemical Communications, 2013; COD 7109946). The relaxed volume is 1.5% larger. In the measured cell, the relaxed fractional coordinates put every atom within 0.08 Å of its measured place."], "notes_on_the_results": {"notes": ["Relaxed Pb₂NbO₂(SeO₃)₂Cl: space group P2_1, 28 atoms in the primitive cell, 16.65 Å³ per atom, 5.90 g/cm³", "Neighbours: Pb1 has 5 O at 2.55 to 2.79 Å and 1 Cl at 2.98 Å [2 more O at 3.13 to 3.20 Å]. Pb2 has 6 O at 2.53 to 2.92 Å and 2 Cl at 2.95 and 3.15 Å. Nb has 6 O at 1.79 to 2.21 Å [NbO₆ octahedron, uneven bonds, angles 76 to 103°]. Se1 and Se2 have 3 O at 1.69 to 1.78 Å [SeO₃ trigonal pyramid]. Cl has 3 Pb (1 at 2.95, 1 at 2.98 and 1 at 3.15 Å). O1 has 1 Se at 1.69 Å and 2 Pb at 2.57 and 2.68 Å. O2 and O4 have 1 Se at 1.74 to 1.77 Å, 1 Nb at 2.14 to 2.21 Å (Se–O–Nb 118°) and 1 Pb at 2.63 to 2.79 Å. O3 has 1 Se at 1.78 Å and 1 Nb at 2.11 Å (Se–O–Nb 117°). O5 has 1 Nb at 1.79 Å and 1 Pb at 2.63 Å (Nb–O–Pb 158°). O6 and O7 have 1 Se at 1.73 to 1.76 Å and 3 Pb at 2.53 to 2.92 Å. O8 has 2 Nb at 1.93 and 1.97 Å (147° apart). The shortest Pb–Se distance is 3.46 Å and Nb–Nb 3.74 Å.", "Formation energy: −1.611 eV per atom, from fcc Pb (space group Fm-3m), bcc Nb (space group Im-3m), trigonal Se (space group P3_121), Cl₂ molecules and O₂ molecules.", "Magnetism: no moments survive from a start with parallel spins.", "Band gap (optB88-vdW): 2.41 eV, indirect, from a point near k = (0, 0.39, 0.5) to Γ. The least direct gap is 2.48 eV, at the zone-boundary point k = (0, 0, 0.5). Spin–orbit coupling, which is left out, may narrow this gap. In our tests on 186 insulators with lead, pooled over methods from PBE and r²SCAN to hybrids and G₀W₀, it took 0.3 eV off the gap in the median, and up to 1.4. Here k is in the reciprocal axes of the conventional cell."]}, "run_times": {"this_calculation": ["The learned potential PET-MAD, first guess at the structure, which DFT may not use (28 atoms): 14 s on 4 vCPUs (AMD EPYC).", "VASP, optB88-vdW single point (28 atoms, 12 k-points, spin-polarised, light settings): 4.0 min on 32 vCPUs (AMD EPYC).", "The learned potential PET-OMat, finite-difference Hessian to precondition DFT's relaxation, 2 runs (28 atoms): 15 to 16 s each on 4 vCPUs (AMD EPYC).", "VASP, optB88-vdW relaxation, 2 runs (28 atoms): 13 min (50 k-points, 3 steps) and 15 min (12 k-points, 7 steps) on 32 vCPUs.", "VASP, optB88-vdW single point with band energies (28 atoms, 24 k-points, bands at 77 k-points): 16 min on 32 vCPUs (Intel Xeon).", "Together these used 26 vCPU-hours."]}}